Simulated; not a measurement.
{"formula": "Pd2ZnSi2", "space_group": "C2/m", "property": "relaxed structure and formation energy", "method": {"name": "r²SCAN", "program": "dft", "known_error": "On alloys and other crystals with few anions or none in our tests, it missed measured formation enthalpies by 0.05 eV per atom and volumes by 1.5% on average. Its competing phases and elements may have used any of our builds. Put on one zero, their energies agreed within 0.13 meV per atom in nine of ten, but about one magnetic run in fifty ended in another state."}, "notes": ["A learned potential took the relaxation's first steps, and DFT finished it. No distortion of lower symmetry was looked for, except any that an order of spins or orbitals brings, so the crystal may be unstable against one.", "The hull is built from a list of measured and predicted phases of these elements, in the same method. Most of those were relaxed by a learned potential and then loosely by DFT, which in a few left the potential's cell as it was.", "In our tests the cohesive energies of 22 transition metals missed by 0.4 eV per atom on average, and a compound carries its elements' errors in proportion.", "The states at the Fermi level are averaged over about 0.1 eV.", "The formation energy is relative to fcc Pd (ferromagnetic in r²SCAN, unlike the real metal; the moments lower that metal by about 10 meV per Pd atom), hcp Zn and diamond Si.", "Our list of phases has no other structure of this formula, so none was compared."], "structure": {"cell": {"a": 5.504, "b": 6.927, "c": 4.39, "beta": 107.18}, "sites": [["Pd", "4g", 0, 0.201, 0], ["Zn", "2c", 0, 0, 0.5], ["Si", "4i", 0.3809, 0, 0.2192]], "relaxed_in": "r²SCAN", "before_relaxation": {"source": "a calculated one from the Alexandria database", "space_group": "C2/m", "cell": {"a": 5.547, "b": 6.983, "c": 4.48, "beta": 109.35}, "sites": [["Pd", "4g", 0, 0.2018, 0], ["Zn", "2c", 0, 0, 0.5], ["Si", "4i", 0.3851, 0, 0.2184]]}}, "values": {"formation_energy_eV_per_atom": -0.356, "energy_above_hull_meV_per_atom": 87, "cohesive_energy_eV_per_atom": 4.16, "band_gap_eV": 0.0, "states_at_fermi_level_per_eV_per_atom": 0.29, "unenhanced_sommerfeld_coefficient_mJ_per_K2_per_mol_of_atoms": 0.68, "density_g_per_cm3": 6.95, "volume_Å3_per_atom": 15.99, "magnetic_order": "none", "dimensions_of_bonding": 3, "is_polar": false, "nearest_neighbours_Å": {"Si–Si": 2.43, "Pd–Si": 2.45, "Pd–Zn": 2.6}, "neighbours": {"Pd": "4 Si (2 at 2.45 and 2 at 2.46 Å), 2 Zn at 2.60 Å and 3 Pd (1 at 2.78 and 2 at 2.83 Å)", "Zn": "4 Pd at 2.60 Å and 2 Si at 2.73 Å", "Si": "2 Si at 2.43 and 2.63 Å, 4 Pd (2 at 2.45 and 2 at 2.46 Å) and 1 Zn at 2.73 Å"}, "lowest_mixture_of_other_formulas": [{"formula": "PdZn", "space_group": "P4/mmm", "share_of_atoms": 0.4, "formation_energy_eV_per_atom": -0.596, "structure_is_from": "the Materials Project"}, {"formula": "Pd2Si", "space_group": "P-62m", "share_of_atoms": 0.3, "formation_energy_eV_per_atom": -0.683, "structure_is_from": "the Materials Project"}, {"formula": "Si", "share_of_atoms": 0.3}], "energy_above_that_mixture_meV_per_atom": 87}, "notes_on_the_results": {"notes": ["No lower state came from starting with parallel spins."]}, "run_times": {"relaxation_and_ground_state": ["The learned potential PET-MAD, first guess at the structure, which DFT may not use (5 atoms): 14 s on 4 vCPUs (AMD EPYC).", "r²SCAN single point, 5 runs (5 atoms): from 8 s (378 k-points, light settings) to 18 s (1,080 k-points) on 4 vCPUs, summing to 58 s.", "r²SCAN relaxation (5 atoms, 504 k-points, 6 steps): 8 s on 16 vCPUs (AMD EPYC).", "r²SCAN single point with band energies (5 atoms, 576 k-points, bands at 746 k-points): 8 s on 16 vCPUs (AMD EPYC).", "Together these used 9.1 vCPU-minutes."]}}